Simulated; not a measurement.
{"formula": "ScZrBi", "space_group": "P4/nmm", "property": "electron–phonon coupling and superconductivity", "method": {"name": "Harmonic phonons and their coupling to the electrons by linear response in PBEsol, with spin–orbit coupling, and then the isotropic Eliashberg equations, with an assumed μ* of 0.13, the conventional value (arXiv:cond-mat/9604124), which we take at the phonons' root mean square energy", "program": "dft", "known_error": "In our tests on 11 heavy superconductors it gave 0.4 to 3.4 times the measured transition temperatures, and typically 0.8 times."}, "notes": ["The mesh of phonons stands for a supercell 12 Å wide. The electrons' smearing of 0.4 eV, with which the phonons were calculated, can hide a weak charge-density wave. For the sums over the Fermi surface, the phonons and their coupling were interpolated onto a much denser mesh.", "Spin fluctuations are left out, and if they are strong here they would lower the transition, or remove it.", "Our own script gets the gap at 0 K, which is Δ and not 2Δ, from the isotropic transition by Mitrović's fit, the coherence length from that gap, and the penetration depth from λ and the plasma energy, as means over directions for a crystal without defects.", "It's in PBEsol since we don't run r²SCAN's linear response with spin–orbit coupling."], "caution": "Some of these results are doubtful; see the notes after them.", "structure": {"origin_choice": 2, "cell": {"a": 4.286, "c": 7.978}, "sites": [["Sc", "2c", 0.25, 0.25, 0.3391], ["Zr", "2a", 0.75, 0.25, 0], ["Bi", "2c", 0.25, 0.25, 0.7157]], "relaxed_in": "r²SCAN", "starting_structure": "a calculated one from the Alexandria database"}, "values": {"electron_phonon_coupling_lambda": 0.47, "lambda_by_the_element_that_moves": {"Sc": 0.12, "Zr": 0.17, "Bi": 0.18}, "three_lowest_branches_share_of_lambda_percent": 37, "most_strongly_coupled_share_of_the_zone_that_gives_half_of_lambda_percent": 43, "superconducting_temperature_K": 0.56, "superconducting_temperature_at_other_mu_star_K": {"0.10": 1.1, "0.16": 0.25}, "superconducting_temperature_anisotropic_K": 0.64, "superconducting_temperature_by_mcmillans_formula_K": 0.7, "superconducting_temperature_by_allen_and_dynes_formula_K": 0.72, "superconducting_gap_meV": 0.085, "london_penetration_depth_nm": 72, "coherence_length_nm": 550, "sommerfeld_coefficient_with_phonon_enhancement_mJ_per_K2_per_mol_of_formula_units": 9.7, "states_of_both_spins_at_fermi_level_per_eV_per_atom": 0.94, "plasma_energy_eV": 3.3, "root_mean_square_fermi_speed_1e6_m_per_s": 0.33, "coupling_weighted_logarithmic_mean_phonon_energy_meV": 12, "coupling_weighted_root_mean_square_phonon_energy_meV": 16, "lambda_times_mean_square_phonon_energy_meV2": 120, "phonon_energy_below_which_half_of_lambda_lies_meV": 13, "highest_phonon_energy_meV": 29}, "ground_state": {"method": "r²SCAN", "program": "dft", "energy_above_hull_meV_per_atom": 4, "magnetic_order": "none"}, "notes_on_the_results": {"notes": ["The values aren't for the structure given, but for the one to which it relaxes again in PBEsol without spin–orbit coupling, where its volume is 3.4% smaller.", "The anisotropic transition temperature is from equations that let the gap vary over the Fermi surface, and follow the density of states away from the Fermi level. At a quarter of that temperature, the middle 90% of the states at the Fermi level have gaps of 0.072 to 0.114 meV, a spread of 44% of their mean. With a transition under 1 K, that spread is unsure, and isn't among the values.", "With an eighth of the points on the mesh for the Fermi surface, λ comes out within 1%, and the transition within 0.1 K. The full mesh's density of states is within 3% of the converged one. The phonons' own mesh wasn't refined. At q = (0, 0, 0.5), q = (0.5, 0, 0.5) and q = (0.5, 0.5, 0.5) in the reciprocal axes of the cell that is given, where a distortion would double the primitive cell, the phonons are merely interpolated, so an instability there could be missed."]}, "run_times": {"this_property": ["PBEsol single point, 2 runs (6 atoms): 6 s (64 k-points) and 13 s (648 k-points) on 4 vCPUs (Intel Xeon).", "PBEsol relaxation (6 atoms, 294 k-points, 5 steps): 27 s on 4 vCPUs (Intel Xeon).", "PBEsol+SOC DFPT electron–phonon coupling with its ground state, Boltzmann resistivity and Eliashberg equations (6 atoms, 216 k-points, 8-point q-mesh, 8,000-point fine k- and q-mesh): 65 min on 60 vCPUs (Intel Xeon).", "Together these used 65 vCPU-hours."]}}